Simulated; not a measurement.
{"material": "amorphous SiO₂/largely crystalline HfO₂ with an oxide layer of 75% Pa and 25% Nb", "family": "dipole layers between amorphous silica and largely crystalline hafnia", "design": {"dopant": "Nb", "codopant": "Pa", "share": 75}, "added_cations_1e14_per_cm2": {"Nb": 1.81, "Pa": 5.44}, "method": "Learned potentials made this structure. NEP89 quenched the two films, and PET-MAD relaxed them, and then, with every mass set to 25 u, melted the middle of the stack at 5000 K, held it at 3200 K for 4.5 ps, cooled it to 1400 K in 9 ps and then to 100 K, and relaxed it. r²SCAN at 500 eV (PAW, Γ point, dipole correction) then relaxed it for up to 12 steps, towards 0.12 eV/Å. Atoms tagged 0 stayed where the potentials put them, and those tagged 2 moved as one body. The undoped stacks' and crystalline oxides' values were calculated beforehand in the DFT code, with the same PAW files. A threshold shift is the vacuum step of a blank, which is the same stack with a layer of HfO₂, less this stack's.", "check_against_measurements": "This method missed its check: for six elements, differences between mean shifts were 0.32 V off, where 0.25 was allowed and predicting no change gives 0.44. That supports a large change's direction, and not its size. The other quantities are unchecked. No measured shift was compared for Nb. No measured shift was compared for Pa.", "limits": "There is no silicon channel, gate metal or fixed charge, and the layer was put at the interface by hand. The potentials have no explicit long-range electrostatics. PET-MAD's energies favour large dipoles more than r²SCAN's do, so it probably exaggerates differences between layers. The slab's free faces can set its gap. The melt's height is fixed by an assumed volume for each oxide, which the added thickness mostly repeats.", "note": "This is one small glass. Its step scatters from glass to glass by 0.6 to 1.2 V, depending on the layer, so only the mean of many is a prediction. A state's shares are as the DFT code divides it among the atoms, and another division would give other shares.", "zero_of_the_shifts": "The blank only adds HfO₂ to HfO₂, which should shift nothing, yet its vacuum step lies 0.26 ± 0.05 V from that of the stack with no layer, for an unknown cause. So the zero of these shifts is unsure by about that much, and those from the blank were mostly more negative than the measured ones. This layer's mean shift is negative from the blank and positive from the stack with no layer, so the calculation doesn't show which way it moves a threshold.", "threshold_shift_of_all_cells_V": {"mean": -0.155, "standard_error": 0.06, "cells": 128, "mean_from_the_stack_with_no_layer": 0.11}, "r2SCAN": {"vacuum_step_hafnia_less_silica_eV": -1.963, "slab_gap_eV": 3.03, "highest_filled_state_shares": {"O": 0.91, "Si": 0.01, "Hf": 0.01, "Pa": 0.06, "Nb": 0.0}, "lowest_empty_state_shares": {"O": 0.1, "Si": 0.0, "Hf": 0.01, "Pa": 0.84, "Nb": 0.05}, "threshold_shift_V": 0.947, "largest_force_left_eV_per_angstrom": 0.226, "dopants": {"Nb": {"effective_coordination_number": 4.95, "oxygen_bond_angstrom": 1.949, "share_of_its_oxygens_on_Si": 0.0, "share_of_its_oxygens_on_Hf": 0.83}, "Pa": {"effective_coordination_number": 5.04, "oxygen_bond_angstrom": 2.17, "share_of_its_oxygens_on_Si": 0.35, "share_of_its_oxygens_on_Hf": 0.35}}, "Si_O_Si_bridges": 44, "oxygens_on_one_Si": 8, "O_O_bonds": 0}, "structure_from_the_learned_potentials": {"cell_angstrom": [10.5, 10.5, 30.0], "elements": "O Si O O O Si Si Si Si O O Si O O O O Si O O O O O O Si O Si O O O O O Si O O O O Si O O Si O O Si O Si Si O O O Si Si Si Si O Si Si O Si O O O Si Si O O O O O O O O O O Hf O O O Hf Hf Hf O O O Hf O O O O Hf Hf Hf Hf O Hf Hf O O O O O Hf Hf O O O Hf Hf Hf O O O O O O O Hf O O O O O O O Hf O O Hf Hf Hf O O Hf O O O O Hf O O O O O O Hf Pa O Nb Pa O Pa O O O O O O O O O O O O O Pa Pa O O O Nb Pa O O", "tags": "1001110111111100000110001101011101111010101110000101000111010000011100012222111221212111111121221122212122212222111211122112121221112211221122121111111111111111111111111111", "positions_angstrom": [[5.816, 7.133, 11.458], [4.524, 10.298, 6.029], [1.972, 4.996, 6.575], [3.409, 10.271, 10.183], [3.291, 3.197, 10.855], [2.778, 2.098, 11.946], [3.104, 3.962, 7.145], [8.915, 5.672, 13.824], [6.462, 7.791, 10.155], [1.071, 9.041, 10.094], [7.547, 4.87, 13.518], [9.234, 8.806, 13.747], [1.677, 1.064, 11.294], [6.688, 0.251, 11.886], [4.598, 0.019, 7.667], [3.506, 0.895, 5.366], [0.924, 6.164, 7.04], [7.426, 4.479, 6.422], [9.435, 8.549, 8.739], [10.206, 6.917, 10.863], [7.698, 8.592, 10.76], [1.912, 10.171, 6.971], [0.801, 6.593, 8.609], [9.848, 1.529, 6.373], [8.85, 7.253, 13.446], [6.551, 4.296, 12.417], [3.828, 8.836, 5.805], [5.981, 0.861, 14.348], [4.62, 3.964, 6.478], [4.089, 7.39, 13.242], [3.62, 5.921, 10.851], [0.144, 7.785, 9.563], [3.237, 8.404, 8.324], [1.924, 2.774, 13.144], [1.539, 1.018, 15.787], [1.535, 6.64, 12.756], [2.021, 10.001, 11.018], [7.57, 10.186, 7.622], [0.216, 8.776, 14.42], [2.565, 8.672, 6.849], [1.639, 3.507, 17.187], [9.697, 3.078, 6.78], [5.764, 1.276, 12.793], [7.039, 6.596, 9.208], [4.572, 6.358, 12.096], [2.15, 1.126, 6.249], [9.974, 0.565, 7.686], [9.91, 5.659, 6.656], [6.497, 2.114, 7.009], [2.867, 4.626, 10.213], [7.138, 0.727, 6.439], [8.053, 10.057, 11.304], [8.919, 4.444, 7.128], [8.658, 4.427, 8.746], [4.135, 9.626, 8.952], [7.27, 4.997, 9.42], [5.483, 8.846, 9.44], [0.542, 5.832, 11.769], [6.092, 4.233, 8.624], [2.258, 9.336, 12.457], [2.488, 2.455, 7.145], [8.942, 10.105, 8.504], [6.124, 3.7, 7.081], [1.508, 7.546, 6.366], [8.492, 1.073, 5.594], [7.184, 4.614, 10.964], [8.674, 0.289, 9.977], [9.207, 9.788, 12.419], [3.309, 4.565, 8.61], [6.03, 0.002, 5.493], [0.724, 1.404, 5.516], [4.162, 1.342, 12.455], [3.587, 2.581, 22.816], [5.337, 3.698, 23.098], [0.09, 5.108, 22.616], [5.33, 5.068, 24.566], [3.02, 6.219, 18.515], [7.122, 0.105, 20.528], [7.108, 5.28, 20.534], [7.09, 1.115, 24.207], [7.087, 10.358, 22.625], [8.738, 3.961, 20.962], [1.836, 10.318, 24.579], [5.544, 2.727, 19.034], [7.084, 7.832, 22.808], [5.059, 1.23, 20.335], [1.805, 9.156, 20.91], [3.315, 6.894, 15.708], [1.8, 7.838, 19.132], [3.526, 10.447, 20.501], [0.097, 5.367, 20.515], [1.75, 2.723, 19.098], [3.575, 5.108, 22.616], [8.852, 2.663, 19.158], [8.84, 3.696, 23.1], [8.834, 5.071, 24.567], [0.126, 1.345, 18.731], [5.383, 4.022, 20.911], [8.842, 10.319, 24.577], [5.337, 10.319, 24.58], [5.334, 8.949, 23.107], [3.508, 5.23, 20.405], [3.584, 10.357, 22.623], [1.907, 1.216, 20.61], [0.089, 2.581, 22.818], [3.58, 6.36, 24.201], [1.837, 3.699, 23.104], [0.106, 0.113, 20.544], [0.089, 10.359, 22.619], [0.083, 7.833, 22.811], [5.341, 2.261, 24.627], [1.829, 7.512, 24.631], [7.167, 1.452, 19.051], [1.879, 6.475, 20.744], [3.639, 3.687, 18.979], [3.588, 1.112, 24.207], [8.591, 2.575, 17.111], [6.544, 7.1, 15.018], [5.388, 9.273, 20.982], [1.84, 2.261, 24.634], [5.335, 7.509, 24.629], [7.094, 9.154, 19.117], [3.382, 3.044, 15.385], [7.082, 6.362, 24.196], [1.566, 5.058, 15.122], [7.08, 5.107, 22.612], [3.666, 1.257, 16.253], [8.835, 8.949, 23.103], [0.089, 1.11, 24.207], [8.946, 1.261, 20.722], [7.189, 4.038, 18.907], [8.894, 7.888, 19.218], [7.091, 2.582, 22.813], [8.83, 7.511, 24.628], [8.041, 9.486, 14.64], [1.866, 3.933, 20.903], [1.833, 8.949, 23.104], [3.582, 7.832, 22.817], [0.024, 3.891, 19.15], [1.663, 8.819, 17.189], [1.834, 5.069, 24.578], [8.838, 2.262, 24.634], [8.844, 9.237, 20.951], [0.083, 6.363, 24.201], [0.941, 3.127, 14.983], [6.6, 10.312, 16.633], [0.834, 10.468, 17.27], [5.816, 8.951, 15.286], [8.852, 6.491, 20.74], [3.276, 5.007, 16.567], [3.877, 9.882, 15.379], [6.436, 2.714, 12.563], [9.068, 5.363, 15.405], [9.546, 2.066, 14.592], [7.113, 6.652, 19.006], [10.055, 5.02, 12.809], [2.687, 0.964, 18.091], [5.515, 7.815, 17.35], [8.552, 7.528, 17.189], [5.152, 2.077, 17.24], [3.712, 8.894, 19.134], [5.525, 4.974, 16.746], [9.627, 10.415, 16.638], [2.243, 8.064, 14.152], [7.313, 6.003, 16.733], [5.1, 4.957, 12.722], [5.135, 6.553, 20.406], [1.316, 4.843, 10.719], [5.494, 8.037, 19.196], [8.037, 1.14, 15.726], [0.059, 9.284, 19.014], [0.092, 6.72, 18.931]]}, "structure_after_r2SCAN": {"cell_angstrom": [10.5, 10.5, 30.0], "elements": "O Si O O O Si Si Si Si O O Si O O O O Si O O O O O O Si O Si O O O O O Si O O O O Si O O Si O O Si O Si Si O O O Si Si Si Si O Si Si O Si O O O Si Si O O O O O O O O O O Hf O O O Hf Hf Hf O O O Hf O O O O Hf Hf Hf Hf O Hf Hf O O O O O Hf Hf O O O Hf Hf Hf O O O O O O O Hf O O O O O O O Hf O O Hf Hf Hf O O Hf O O O O Hf O O O O O O Hf Pa O Nb Pa O Pa O O O O O O O O O O O O O Pa Pa O O O Nb Pa O O", "tags": "1001110111111100000110001101011101111010101110000101000111010000011100012222111221212111111121221122212122212222111211122112121221112211221122121111111111111111111111111111", "positions_angstrom": [[5.872, 7.048, 11.368], [4.524, 10.298, 6.029], [1.972, 4.996, 6.575], [3.429, 10.246, 10.208], [3.239, 3.189, 10.915], [2.651, 2.078, 11.964], [3.104, 3.962, 7.145], [8.997, 5.504, 13.613], [6.476, 7.772, 10.081], [1.083, 9.034, 10.05], [7.589, 4.724, 13.453], [9.222, 8.693, 13.635], [1.621, 1.033, 11.223], [6.649, 0.215, 11.896], [4.598, 0.019, 7.667], [3.506, 0.895, 5.366], [0.924, 6.164, 7.04], [7.426, 4.479, 6.422], [9.435, 8.549, 8.739], [10.211, 6.927, 10.839], [7.681, 8.583, 10.723], [1.912, 10.171, 6.971], [0.801, 6.593, 8.609], [9.848, 1.529, 6.373], [8.923, 7.103, 13.364], [6.512, 4.243, 12.37], [3.828, 8.836, 5.805], [5.782, 0.797, 14.322], [4.62, 3.964, 6.478], [4.205, 7.493, 13.151], [3.631, 5.897, 10.856], [0.147, 7.791, 9.537], [3.237, 8.404, 8.324], [1.729, 2.657, 13.161], [1.647, 0.782, 15.399], [1.534, 6.57, 12.727], [2.013, 9.981, 10.99], [7.57, 10.186, 7.622], [0.172, 8.723, 14.349], [2.565, 8.672, 6.849], [1.795, 3.133, 16.781], [9.697, 3.078, 6.78], [5.655, 1.23, 12.75], [7.078, 6.591, 9.141], [4.611, 6.367, 12.056], [2.15, 1.126, 6.249], [9.974, 0.565, 7.686], [9.91, 5.659, 6.656], [6.497, 2.114, 7.009], [2.888, 4.605, 10.199], [7.138, 0.727, 6.439], [8.024, 10.043, 11.273], [8.919, 4.444, 7.128], [8.658, 4.427, 8.746], [4.135, 9.626, 8.952], [7.274, 4.996, 9.398], [5.48, 8.832, 9.417], [0.579, 5.813, 11.658], [6.092, 4.233, 8.624], [2.229, 9.294, 12.431], [2.488, 2.455, 7.145], [8.942, 10.105, 8.504], [6.124, 3.7, 7.081], [1.508, 7.546, 6.366], [8.492, 1.073, 5.594], [7.158, 4.599, 10.942], [8.643, 0.3, 9.969], [9.212, 9.696, 12.337], [3.309, 4.565, 8.61], [6.03, 0.002, 5.493], [0.724, 1.404, 5.516], [4.039, 1.291, 12.465], [3.826, 2.32, 22.39], [5.576, 3.436, 22.671], [0.329, 4.847, 22.189], [5.569, 4.807, 24.14], [3.211, 5.912, 18.134], [7.369, -0.144, 20.072], [7.347, 5.004, 20.14], [7.329, 0.854, 23.78], [7.326, 10.097, 22.199], [8.967, 3.694, 20.547], [2.075, 10.057, 24.152], [5.789, 2.476, 18.6], [7.323, 7.571, 22.382], [5.373, 0.942, 19.878], [2.06, 8.906, 20.481], [3.35, 6.645, 15.395], [2.039, 7.575, 18.716], [3.759, 10.198, 20.058], [0.363, 5.125, 20.106], [2.006, 2.43, 18.682], [3.814, 4.847, 22.189], [9.13, 2.433, 18.786], [9.079, 3.435, 22.674], [9.072, 4.81, 24.141], [0.365, 1.087, 18.363], [5.624, 3.748, 20.474], [9.081, 10.058, 24.151], [5.576, 10.058, 24.154], [5.573, 8.688, 22.681], [3.726, 4.958, 19.976], [3.823, 10.096, 22.197], [2.159, 0.953, 20.215], [0.328, 2.32, 22.392], [3.819, 6.098, 23.775], [2.076, 3.438, 22.678], [0.344, -0.163, 20.127], [0.328, 10.098, 22.193], [0.322, 7.572, 22.384], [5.58, 2.0, 24.2], [2.068, 7.251, 24.204], [7.474, 1.166, 18.484], [2.118, 6.245, 20.351], [3.877, 3.386, 18.544], [3.827, 0.851, 23.78], [9.008, 2.482, 16.722], [6.666, 6.779, 14.775], [5.618, 9.006, 20.551], [2.079, 2.0, 24.208], [5.574, 7.248, 24.202], [7.328, 8.869, 18.71], [3.796, 2.908, 15.073], [7.321, 6.101, 23.77], [1.6, 4.716, 14.89], [7.319, 4.846, 22.185], [3.923, 1.058, 15.744], [9.074, 8.688, 22.677], [0.328, 0.849, 23.781], [9.155, 0.993, 20.31], [7.44, 3.788, 18.484], [9.143, 7.615, 18.802], [7.33, 2.321, 22.387], [9.069, 7.25, 24.201], [7.943, 9.318, 14.46], [2.117, 3.68, 20.488], [2.072, 8.688, 22.678], [3.822, 7.571, 22.39], [0.287, 3.641, 18.772], [1.802, 8.59, 16.69], [2.073, 4.808, 24.151], [9.077, 2.001, 24.207], [9.081, 8.974, 20.523], [0.322, 6.102, 23.774], [0.459, 3.05, 14.858], [6.501, 9.916, 16.392], [0.987, 10.269, 16.813], [5.778, 8.551, 14.991], [9.102, 6.225, 20.315], [3.38, 4.678, 16.132], [3.878, 9.542, 15.051], [6.31, 2.671, 12.501], [9.374, 4.946, 15.094], [9.365, 1.718, 14.351], [7.31, 6.392, 18.66], [10.059, 4.879, 12.547], [2.908, 0.673, 17.663], [5.681, 7.435, 17.004], [8.733, 7.121, 16.812], [5.42, 1.739, 16.852], [3.937, 8.625, 18.708], [5.67, 4.645, 16.483], [9.63, 10.251, 16.49], [2.23, 8.029, 14.118], [7.406, 5.655, 16.471], [5.117, 4.982, 12.744], [5.342, 6.297, 20.046], [1.328, 4.849, 10.597], [5.716, 7.761, 18.849], [7.948, 0.844, 15.748], [0.306, 8.994, 18.618], [0.343, 6.454, 18.515]]}, "run_times": ["melt and quench of 2 cells with the learned potential PET-MAD, 64 runs (172 atoms): 2,257 to 5,533 s each on 4 vCPUs (AMD EPYC, Intel Xeon).", "r²SCAN relaxation, 128 runs (172 atoms): 308 to 2,374 s each on 16 vCPUs (AMD EPYC, Intel Xeon).", "HSE06 single point, 4 runs (172 atoms): 555 to 691 s each on 16 vCPUs (AMD EPYC)."]}